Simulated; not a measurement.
{"material": "amorphous Ga₀.₉Lu₀.₁O₁.₅ on 4H-SiC", "family": "amorphous insulators on GaN and silicon carbide", "design": {"channel": "4H-SiC", "host": "Ga", "guest": "Lu", "share": 0.1, "nitrogen": 0}, "what": "one periodic stack of amorphous Ga₀.₉Lu₀.₁O₁.₅ and 4H-SiC(0001), with two interfaces", "formula": "Ga40Lu4C120H24O78Si120", "method": "Quenched from the melt with the learned potential PET-MAD, and partly relaxed in r²SCAN with the channel's inner planes held. The barriers use this stack's line-up, HSE06 edges for the channel, and dielectric-dependent PBE0 edges for the vibrating glass. The channel is two mirrored halves, whose backs are capped with hydrogen and face each other across a gap.", "check_against_measurements": {"summary": "Barriers for holes were compared with 18 photoemission values from three groups, mostly of simple oxides on GaN. A change of insulator within one group's values was 0.63 eV off, against 1.03 eV for predicting no change, but among the metal oxides alone it was hardly better than predicting no change. Barriers for electrons failed the same check (1.6 eV off, no better than no change), and oxynitrides, the interface's own dipole and the other properties are unchecked.", "properties": {"barrier for holes": {"bar": "missed, with an error in a change of 0.63 eV, where 0.5 was allowed and predicting no change gives 1.03", "least_change_taken_as_resolved": "0.65 eV"}}, "failed": {"barrier for electrons": "an error in a change of 1.63 eV, against a bar of 0.50 and 1.60 for predicting no change"}}, "known_limit": "Against 12 measured cases on GaN and SiC, ten of this method's conduction edges were within about 0.8 eV, as often high as low. MgO's was about 3 eV too low, and that of an oxide of Al and Ti 1.5 eV too high. So a change in the barrier for electrons between insulators was no better than predicting none.", "caveats": ["By our own rule, a cell is partly crystallised if its cations' strongest Bragg peak is over half a perfect crystal's. Glassy ones have 0.15 to 0.4 of it, and some lie between.", "The hybrid's gaps of these glasses can miss those of real films by about 2 eV either way. Silica's is 9.9 eV against a measured 8.9 (Afanas'ev and Stesmans, 2000), and MgO's barriers on GaN are 2.3 eV for holes and 0.1 for electrons, against a measured 1.2 and 2.8 (Supardan and colleagues, 2019)."], "quench_ps": 13.8, "partly_crystallised": false, "strongest_bragg_peak_of_the_cations": 0.202, "barriers_ev": {"electrons": -0.76, "holes": 2.32}, "r2scan_gap_at_one_k_point_ev": 2.109, "largest_force_left_ev_angstrom": 0.092, "structure_from_learned_potential": {"lattice_angstrom": [[9.228, 5.328, 0.0], [-9.228, 5.328, 0.0], [0.0, 0.0, 44.832]], "sites_fractional": [["Si", 0.003, 0.5028, 0.6115], ["Si", 0.1696, 0.8388, 0.6131], ["Si", 0.001, 0.0048, 0.6123], ["Si", 0.1668, 0.3375, 0.6103], ["Si", 0.3375, 0.6701, 0.6113], ["Si", 0.3359, 0.1732, 0.6104], ["Si", 0.5051, 0.508, 0.6115], ["Si", 0.6685, 0.8386, 0.6117], ["Si", 0.5006, 0.0038, 0.6109], ["Si", 0.6666, 0.3368, 0.6099], ["Si", 0.8356, 0.6697, 0.6118], ["Si", 0.8293, 0.1692, 0.6117], ["C", 0.1691, 0.6713, 0.5984], ["C", 0.3344, 0.0043, 0.5976], ["C", 0.1675, 0.1702, 0.5974], ["C", 0.3354, 0.5025, 0.5972], ["C", 0.5019, 0.8378, 0.5971], ["C", 0.5011, 0.339, 0.5971], ["C", 0.6705, 0.6726, 0.5973], ["C", 0.8353, 0.0049, 0.5979], ["C", 0.6655, 0.1691, 0.5964], ["C", 0.8363, 0.5035, 0.5972], ["C", 0.0024, 0.8376, 0.5985], ["C", 0.9991, 0.3347, 0.5973], ["Si", 0.1669, 0.6677, 0.5557], ["Si", 0.3333, 0.0003, 0.5553], ["Si", 0.1665, 0.167, 0.5551], ["Si", 0.3338, 0.5004, 0.5552], ["Si", 0.5004, 0.8341, 0.5552], ["Si", 0.5, 0.3344, 0.555], ["Si", 0.6674, 0.6678, 0.5553], ["Si", 0.8337, 0.0008, 0.5555], ["Si", 0.6664, 0.1667, 0.5548], ["Si", 0.8341, 0.5008, 0.5552], ["Si", 0.0003, 0.834, 0.5558], ["Si", 0.9994, 0.3333, 0.5552], ["C", 0.1667, 0.5, 0.5412], ["C", 0.3333, 0.8333, 0.5412], ["C", 0.1667, 1.0, 0.5412], ["C", 0.3333, 0.3333, 0.5412], ["C", 0.5, 0.6667, 0.5412], ["C", 0.5, 0.1667, 0.5412], ["C", 0.6667, 0.5, 0.5412], ["C", 0.8333, 0.8333, 0.5412], ["C", 0.6667, 1.0, 0.5412], ["C", 0.8333, 0.3333, 0.5412], ["C", 0.0, 0.6667, 0.5412], ["C", 0.0, 0.1667, 0.5412], ["Si", 0.1667, 0.5, 0.4989], ["Si", 0.3333, 0.8333, 0.4989], ["Si", 0.1667, 1.0, 0.4989], ["Si", 0.3333, 0.3333, 0.4989], ["Si", 0.5, 0.6667, 0.4989], ["Si", 0.5, 0.1667, 0.4989], ["Si", 0.6667, 0.5, 0.4989], ["Si", 0.8333, 0.8333, 0.4989], ["Si", 0.6667, 1.0, 0.4989], ["Si", 0.8333, 0.3333, 0.4989], ["Si", 0.0, 0.6667, 0.4989], ["Si", 0.0, 0.1667, 0.4989], ["C", 0.1667, 0.6667, 0.4849], ["C", 0.3333, 0.0, 0.4849], ["C", 0.1667, 0.1667, 0.4849], ["C", 0.3333, 0.5, 0.4849], ["C", 0.5, 0.8333, 0.4849], ["C", 0.5, 0.3333, 0.4849], ["C", 0.6667, 0.6667, 0.4849], ["C", 0.8333, 0.0, 0.4849], ["C", 0.6667, 0.1667, 0.4849], ["C", 0.8333, 0.5, 0.4849], ["C", 0.0, 0.8333, 0.4849], ["C", 0.0, 0.3333, 0.4849], ["Si", 0.1667, 0.6667, 0.4428], ["Si", 0.3333, 0.0, 0.4428], ["Si", 0.1667, 0.1667, 0.4428], ["Si", 0.3333, 0.5, 0.4428], ["Si", 0.5, 0.8333, 0.4428], ["Si", 0.5, 0.3333, 0.4428], ["Si", 0.6667, 0.6667, 0.4428], ["Si", 0.8333, 0.0, 0.4428], ["Si", 0.6667, 0.1667, 0.4428], ["Si", 0.8333, 0.5, 0.4428], ["Si", 0.0, 0.8333, 0.4428], ["Si", 0.0, 0.3333, 0.4428], ["C", 1.0, 0.5, 0.4289], ["C", 0.1667, 0.8333, 0.4289], ["C", 0.0, 0.0, 0.4289], ["C", 0.1667, 0.3333, 0.4289], ["C", 0.3333, 0.6667, 0.4289], ["C", 0.3333, 0.1667, 0.4289], ["C", 0.5, 0.5, 0.4289], ["C", 0.6667, 0.8333, 0.4289], ["C", 0.5, 1.0, 0.4289], ["C", 0.6667, 0.3333, 0.4289], ["C", 0.8333, 0.6667, 0.4289], ["C", 0.8333, 0.1667, 0.4289], ["Si", 1.0, 0.5, 0.3866], ["Si", 0.1667, 0.8333, 0.3866], ["Si", 0.0, 0.0, 0.3866], ["Si", 0.1667, 0.3333, 0.3866], ["Si", 0.3333, 0.6667, 0.3866], ["Si", 0.3333, 0.1667, 0.3866], ["Si", 0.5, 0.5, 0.3866], ["Si", 0.6667, 0.8333, 0.3866], ["Si", 0.5, 1.0, 0.3866], ["Si", 0.6667, 0.3333, 0.3866], ["Si", 0.8333, 0.6667, 0.3866], ["Si", 0.8333, 0.1667, 0.3866], ["C", 0.1667, 0.6667, 0.3726], ["C", 0.3333, 0.0, 0.3726], ["C", 0.1667, 0.1667, 0.3726], ["C", 0.3333, 0.5, 0.3726], ["C", 0.5, 0.8333, 0.3726], ["C", 0.5, 0.3333, 0.3726], ["C", 0.6667, 0.6667, 0.3726], ["C", 0.8333, 0.0, 0.3726], ["C", 0.6667, 0.1667, 0.3726], ["C", 0.8333, 0.5, 0.3726], ["C", 0.0, 0.8333, 0.3726], ["C", 0.0, 0.3333, 0.3726], ["H", 0.1667, 0.6667, 0.3487], ["H", 0.3333, 0.0, 0.3487], ["H", 0.1667, 0.1667, 0.3487], ["H", 0.3333, 0.5, 0.3487], ["H", 0.5, 0.8333, 0.3487], ["H", 0.5, 0.3333, 0.3487], ["H", 0.6667, 0.6667, 0.3487], ["H", 0.8333, 0.0, 0.3487], ["H", 0.6667, 0.1667, 0.3487], ["H", 0.8333, 0.5, 0.3487], ["H", 0.0, 0.8333, 0.3487], ["H", 0.0, 0.3333, 0.3487], ["Si", 0.9984, 0.5003, 0.9989], ["Si", 0.1686, 0.8351, 0.9992], ["Si", 0.9994, 0.9971, 0.0005], ["Si", 0.1621, 0.3339, 0.9998], ["Si", 0.3343, 0.6661, 0.0009], ["Si", 0.3352, 0.1704, 0.0001], ["Si", 0.4981, 0.5014, 0.9993], ["Si", 0.666, 0.8328, 0.0012], ["Si", 0.501, 0.0002, 0.0003], ["Si", 0.6657, 0.3342, 0.9994], ["Si", 0.8329, 0.6672, 0.9988], ["Si", 0.8325, 0.1671, 0.9998], ["C", 0.1657, 0.6666, 0.013], ["C", 0.3346, 0.0016, 0.0138], ["C", 0.1647, 0.167, 0.0135], ["C", 0.3302, 0.4979, 0.0145], ["C", 0.5003, 0.8338, 0.0146], ["C", 0.501, 0.3355, 0.0137], ["C", 0.6676, 0.6671, 0.0138], ["C", 0.8339, 0.0005, 0.0137], ["C", 0.6664, 0.1677, 0.0138], ["C", 0.8328, 0.5013, 0.013], ["C", 0.9997, 0.8316, 0.0139], ["C", 0.9972, 0.3341, 0.0139], ["Si", 0.1661, 0.6665, 0.0557], ["Si", 0.3336, 0.0003, 0.0559], ["Si", 0.1663, 0.1668, 0.0559], ["Si", 0.3326, 0.4993, 0.0561], ["Si", 0.5, 0.8334, 0.0564], ["Si", 0.5003, 0.3337, 0.0559], ["Si", 0.667, 0.6665, 0.056], ["Si", 0.8337, 0.0002, 0.0561], ["Si", 0.6665, 0.167, 0.056], ["Si", 0.8333, 0.5005, 0.0557], ["Si", 0.9998, 0.8327, 0.056], ["Si", 0.9996, 0.3338, 0.056], ["C", 0.1667, 0.5, 0.0701], ["C", 0.3333, 0.8333, 0.0701], ["C", 0.1667, 1.0, 0.0701], ["C", 0.3333, 0.3333, 0.0701], ["C", 0.5, 0.6667, 0.0701], ["C", 0.5, 0.1667, 0.0701], ["C", 0.6667, 0.5, 0.0701], ["C", 0.8333, 0.8333, 0.0701], ["C", 0.6667, 1.0, 0.0701], ["C", 0.8333, 0.3333, 0.0701], ["C", 0.0, 0.6667, 0.0701], ["C", 0.0, 0.1667, 0.0701], ["Si", 0.1667, 0.5, 0.1123], ["Si", 0.3333, 0.8333, 0.1123], ["Si", 0.1667, 1.0, 0.1123], ["Si", 0.3333, 0.3333, 0.1123], ["Si", 0.5, 0.6667, 0.1123], ["Si", 0.5, 0.1667, 0.1123], ["Si", 0.6667, 0.5, 0.1123], ["Si", 0.8333, 0.8333, 0.1123], ["Si", 0.6667, 1.0, 0.1123], ["Si", 0.8333, 0.3333, 0.1123], ["Si", 0.0, 0.6667, 0.1123], ["Si", 0.0, 0.1667, 0.1123], ["C", 0.1667, 0.6667, 0.1264], ["C", 0.3333, 0.0, 0.1264], ["C", 0.1667, 0.1667, 0.1264], ["C", 0.3333, 0.5, 0.1264], ["C", 0.5, 0.8333, 0.1264], ["C", 0.5, 0.3333, 0.1264], ["C", 0.6667, 0.6667, 0.1264], ["C", 0.8333, 0.0, 0.1264], ["C", 0.6667, 0.1667, 0.1264], ["C", 0.8333, 0.5, 0.1264], ["C", 0.0, 0.8333, 0.1264], ["C", 0.0, 0.3333, 0.1264], ["Si", 0.1667, 0.6667, 0.1685], ["Si", 0.3333, 0.0, 0.1685], ["Si", 0.1667, 0.1667, 0.1685], ["Si", 0.3333, 0.5, 0.1685], ["Si", 0.5, 0.8333, 0.1685], ["Si", 0.5, 0.3333, 0.1685], ["Si", 0.6667, 0.6667, 0.1685], ["Si", 0.8333, 0.0, 0.1685], ["Si", 0.6667, 0.1667, 0.1685], ["Si", 0.8333, 0.5, 0.1685], ["Si", 0.0, 0.8333, 0.1685], ["Si", 0.0, 0.3333, 0.1685], ["C", 1.0, 0.5, 0.1824], ["C", 0.1667, 0.8333, 0.1824], ["C", 0.0, 0.0, 0.1824], ["C", 0.1667, 0.3333, 0.1824], ["C", 0.3333, 0.6667, 0.1824], ["C", 0.3333, 0.1667, 0.1824], ["C", 0.5, 0.5, 0.1824], ["C", 0.6667, 0.8333, 0.1824], ["C", 0.5, 1.0, 0.1824], ["C", 0.6667, 0.3333, 0.1824], ["C", 0.8333, 0.6667, 0.1824], ["C", 0.8333, 0.1667, 0.1824], ["Si", 1.0, 0.5, 0.2246], ["Si", 0.1667, 0.8333, 0.2246], ["Si", 0.0, 0.0, 0.2246], ["Si", 0.1667, 0.3333, 0.2246], ["Si", 0.3333, 0.6667, 0.2246], ["Si", 0.3333, 0.1667, 0.2246], ["Si", 0.5, 0.5, 0.2246], ["Si", 0.6667, 0.8333, 0.2246], ["Si", 0.5, 1.0, 0.2246], ["Si", 0.6667, 0.3333, 0.2246], ["Si", 0.8333, 0.6667, 0.2246], ["Si", 0.8333, 0.1667, 0.2246], ["C", 0.1667, 0.6667, 0.2387], ["C", 0.3333, 0.0, 0.2387], ["C", 0.1667, 0.1667, 0.2387], ["C", 0.3333, 0.5, 0.2387], ["C", 0.5, 0.8333, 0.2387], ["C", 0.5, 0.3333, 0.2387], ["C", 0.6667, 0.6667, 0.2387], ["C", 0.8333, 0.0, 0.2387], ["C", 0.6667, 0.1667, 0.2387], ["C", 0.8333, 0.5, 0.2387], ["C", 0.0, 0.8333, 0.2387], ["C", 0.0, 0.3333, 0.2387], ["H", 0.1667, 0.6667, 0.2626], ["H", 0.3333, 0.0, 0.2626], ["H", 0.1667, 0.1667, 0.2626], ["H", 0.3333, 0.5, 0.2626], ["H", 0.5, 0.8333, 0.2626], ["H", 0.5, 0.3333, 0.2626], ["H", 0.6667, 0.6667, 0.2626], ["H", 0.8333, 0.0, 0.2626], ["H", 0.6667, 0.1667, 0.2626], ["H", 0.8333, 0.5, 0.2626], ["H", 0.0, 0.8333, 0.2626], ["H", 0.0, 0.3333, 0.2626], ["O", 0.418, 0.2073, 0.8553], ["O", 0.0012, 0.4873, 0.6481], ["Ga", 0.1615, 0.6418, 0.8242], ["O", 0.7033, 0.8797, 0.7579], ["O", 0.9367, 0.3468, 0.6964], ["Ga", 0.9745, 0.675, 0.8781], ["Ga", 0.2755, 0.9696, 0.7936], ["O", 0.9563, 0.2697, 0.8269], ["O", 0.8823, 0.1891, 0.7656], ["O", 0.1496, 0.5165, 0.7932], ["Ga", 0.83, 0.4837, 0.9379], ["O", 0.0091, 0.6675, 0.8359], ["O", 0.4705, 0.6769, 0.8078], ["O", 0.3616, 0.2313, 0.7331], ["Ga", 0.626, 0.682, 0.829], ["Ga", 0.7247, 0.9127, 0.889], ["Ga", 0.7361, 0.5128, 0.793], ["Ga", 0.9065, 0.0237, 0.7643], ["O", 0.832, 0.1706, 0.963], ["O", 0.1629, 0.3304, 0.6475], ["O", 0.3412, 0.664, 0.6469], ["O", 0.668, 0.8353, 0.9641], ["O", 0.2967, 0.8178, 0.8074], ["O", 0.3278, 0.1709, 0.9639], ["O", 0.7548, 0.4532, 0.6962], ["O", 0.2568, 0.5803, 0.7003], ["Ga", 0.0795, 0.3417, 0.8627], ["O", 0.7753, 0.3641, 0.8023], ["Ga", 0.6243, 0.554, 0.8955], ["O", 0.1846, 0.0356, 0.6937], ["O", 0.524, 0.8188, 0.6987], ["O", 0.7577, 0.7137, 0.7001], ["Ga", 0.1182, 0.4224, 0.6802], ["O", 0.6305, 0.0248, 0.8075], ["Ga", 0.3343, 0.017, 0.6695], ["O", 0.0099, 0.0155, 0.6492], ["Lu", 0.6372, 0.6685, 0.7392], ["O", 0.6727, 0.3327, 0.9623], ["O", 0.4973, 0.007, 0.6483], ["Lu", 0.2689, 0.7722, 0.7203], ["O", 0.2392, 0.9515, 0.7526], ["Ga", 0.7944, 0.0576, 0.8311], ["O", 0.4098, 0.997, 0.7051], ["Ga", 0.4479, 0.3609, 0.8342], ["Ga", 0.2746, 0.7013, 0.8864], ["Ga", 0.8192, 0.8308, 0.9415], ["O", 0.1939, 0.5492, 0.8559], ["O", 0.7349, 0.0896, 0.8681], ["O", 0.3968, 0.6749, 0.9108], ["O", 0.5494, 0.4582, 0.8013], ["Ga", 0.8216, 0.3635, 0.6675], ["O", 0.9665, 0.8442, 0.8682], ["O", 0.8043, 0.1683, 0.6481], ["Ga", 0.437, 0.1126, 0.7402], ["Ga", 0.3203, 0.495, 0.7918], ["O", 0.4371, 0.8549, 0.7555], ["O", 0.1079, 0.6801, 0.9024], ["O", 0.3474, 0.6704, 0.9648], ["Ga", 0.6056, 0.9425, 0.7326], ["O", 0.0887, 0.166, 0.8573], ["O", 0.12, 0.1558, 0.771], ["O", 0.9098, 0.9993, 0.8086], ["O", 0.4536, 0.3946, 0.9083], ["Ga", 0.6325, 0.1827, 0.7895], ["Ga", 0.9659, 0.832, 0.8267], ["Ga", 0.4034, 0.2114, 0.8957], ["Ga", 0.4965, 0.8165, 0.942], ["O", 0.9658, 0.9578, 0.731], ["O", 0.4912, 0.5065, 0.964], ["O", 0.0463, 0.7121, 0.7121], ["O", 0.8987, 0.9886, 0.9111], ["O", 0.332, 0.1732, 0.6478], ["O", 0.6153, 0.9631, 0.9154], ["Lu", 0.973, 0.8365, 0.6851], ["Ga", 0.9544, 0.3631, 0.7887], ["O", 0.8373, 0.6683, 0.6483], ["O", 0.5164, 0.9972, 0.9635], ["O", 0.1445, 0.9853, 0.8167], ["O", 0.7349, 0.0771, 0.7063], ["O", 0.2109, 0.0698, 0.908], ["Lu", 0.3294, 0.4721, 0.9331], ["Ga", 0.833, 0.2507, 0.7303], ["O", 0.5193, 0.5251, 0.6479], ["O", 0.6644, 0.3417, 0.6461], ["O", 0.494, 0.526, 0.7017], ["O", 0.9866, 0.4907, 0.9617], ["Ga", 0.6709, 0.5505, 0.6749], ["O", 0.8017, 0.5575, 0.9009], ["Ga", 0.1822, 0.0078, 0.947], ["O", 0.7666, 0.5819, 0.7548], ["Ga", 0.0495, 0.0285, 0.8855], ["O", 0.1464, 0.339, 0.963], ["O", 0.7928, 0.6953, 0.8112], ["O", 0.2736, 0.3476, 0.8192], ["Ga", 0.3394, 0.3874, 0.724], ["O", 0.173, 0.8472, 0.9629], ["O", 0.6815, 0.7342, 0.9106], ["Ga", 0.9848, 0.3228, 0.9378], ["Ga", 0.6519, 0.9894, 0.6696], ["O", 0.3935, 0.5178, 0.7547], ["O", 0.6322, 0.1663, 0.7474], ["O", 0.386, 0.8716, 0.8663], ["Ga", 0.544, 0.0251, 0.8807], ["O", 0.5246, 0.1457, 0.908], ["O", 0.704, 0.8552, 0.8492], ["O", 0.1783, 0.8558, 0.6499], ["O", 0.4446, 0.1394, 0.7874], ["Ga", 0.439, 0.642, 0.6781], ["Ga", 0.8838, 0.5559, 0.7274], ["Ga", 0.1144, 0.1521, 0.8133], ["O", 0.825, 0.3181, 0.9188], ["Ga", 0.1696, 0.1735, 0.6694], ["O", 0.9976, 0.9788, 0.9631], ["Ga", 0.4778, 0.845, 0.7952], ["Ga", 0.6609, 0.1603, 0.9385], ["O", 0.9216, 0.4346, 0.7505], ["Ga", 0.1623, 0.0698, 0.7369], ["O", 0.8316, 0.6668, 0.9609], ["O", 0.108, 0.355, 0.9047], ["O", 0.5581, 0.5368, 0.857], ["O", 0.6664, 0.8485, 0.6479], ["O", 0.172, 0.2897, 0.7016]]}, "structure_after_r2scan": {"lattice_angstrom": [[9.228, 5.328, 0.0], [-9.228, 5.328, 0.0], [0.0, 0.0, 44.832]], "sites_fractional": [["Si", 0.0018, 0.4993, 0.6118], ["Si", 0.1672, 0.8346, 0.6126], ["Si", 0.9997, 0.001, 0.6124], ["Si", 0.1658, 0.3337, 0.6105], ["Si", 0.3361, 0.6675, 0.6115], ["Si", 0.3347, 0.1699, 0.6103], ["Si", 0.5036, 0.5058, 0.6113], ["Si", 0.6678, 0.8364, 0.6114], ["Si", 0.4995, 0.001, 0.6103], ["Si", 0.6656, 0.3354, 0.6102], ["Si", 0.8345, 0.6668, 0.6118], ["Si", 0.8276, 0.1661, 0.6116], ["C", 0.1676, 0.6679, 0.5985], ["C", 0.3329, 0.0013, 0.5975], ["C", 0.1665, 0.1672, 0.5975], ["C", 0.3338, 0.4999, 0.5974], ["C", 0.5008, 0.8351, 0.5969], ["C", 0.5, 0.3368, 0.5973], ["C", 0.6694, 0.6701, 0.5974], ["C", 0.8347, 0.0027, 0.5979], ["C", 0.6644, 0.1679, 0.5965], ["C", 0.8354, 0.5011, 0.5974], ["C", 0.0007, 0.8346, 0.5983], ["C", 0.9983, 0.3319, 0.5976], ["Si", 0.1665, 0.6669, 0.5557], ["Si", 0.3331, 0.9999, 0.5552], ["Si", 0.1663, 0.1665, 0.5552], ["Si", 0.3336, 0.4999, 0.5552], ["Si", 0.5001, 0.8336, 0.5551], ["Si", 0.4999, 0.3341, 0.555], ["Si", 0.6673, 0.6675, 0.5553], ["Si", 0.8337, 0.0006, 0.5555], ["Si", 0.6663, 0.1668, 0.5548], ["Si", 0.8341, 0.5004, 0.5553], ["Si", 0.9999, 0.8334, 0.5557], ["Si", 0.9993, 0.3327, 0.5553], ["C", 0.1667, 0.5, 0.5412], ["C", 0.3333, 0.8333, 0.5412], ["C", 0.1667, 1.0, 0.5412], ["C", 0.3333, 0.3333, 0.5412], ["C", 0.5, 0.6667, 0.5412], ["C", 0.5, 0.1667, 0.5412], ["C", 0.6667, 0.5, 0.5412], ["C", 0.8333, 0.8333, 0.5412], ["C", 0.6667, 1.0, 0.5412], ["C", 0.8333, 0.3333, 0.5412], ["C", 0.0, 0.6667, 0.5412], ["C", 0.0, 0.1667, 0.5412], ["Si", 0.1667, 0.5, 0.4989], ["Si", 0.3333, 0.8333, 0.4989], ["Si", 0.1667, 1.0, 0.4989], ["Si", 0.3333, 0.3333, 0.4989], ["Si", 0.5, 0.6667, 0.4989], ["Si", 0.5, 0.1667, 0.4989], ["Si", 0.6667, 0.5, 0.4989], ["Si", 0.8333, 0.8333, 0.4989], ["Si", 0.6667, 1.0, 0.4989], ["Si", 0.8333, 0.3333, 0.4989], ["Si", 0.0, 0.6667, 0.4989], ["Si", 0.0, 0.1667, 0.4989], ["C", 0.1667, 0.6667, 0.4849], ["C", 0.3333, 0.0, 0.4849], ["C", 0.1667, 0.1667, 0.4849], ["C", 0.3333, 0.5, 0.4849], ["C", 0.5, 0.8333, 0.4849], ["C", 0.5, 0.3333, 0.4849], ["C", 0.6667, 0.6667, 0.4849], ["C", 0.8333, 0.0, 0.4849], ["C", 0.6667, 0.1667, 0.4849], ["C", 0.8333, 0.5, 0.4849], ["C", 0.0, 0.8333, 0.4849], ["C", 0.0, 0.3333, 0.4849], ["Si", 0.1667, 0.6667, 0.4428], ["Si", 0.3333, 0.0, 0.4428], ["Si", 0.1667, 0.1667, 0.4428], ["Si", 0.3333, 0.5, 0.4428], ["Si", 0.5, 0.8333, 0.4428], ["Si", 0.5, 0.3333, 0.4428], ["Si", 0.6667, 0.6667, 0.4428], ["Si", 0.8333, 0.0, 0.4428], ["Si", 0.6667, 0.1667, 0.4428], ["Si", 0.8333, 0.5, 0.4428], ["Si", 0.0, 0.8333, 0.4428], ["Si", 0.0, 0.3333, 0.4428], ["C", 1.0, 0.5, 0.4289], ["C", 0.1667, 0.8333, 0.4289], ["C", 0.0, 0.0, 0.4289], ["C", 0.1667, 0.3333, 0.4289], ["C", 0.3333, 0.6667, 0.4289], ["C", 0.3333, 0.1667, 0.4289], ["C", 0.5, 0.5, 0.4289], ["C", 0.6667, 0.8333, 0.4289], ["C", 0.5, 1.0, 0.4289], ["C", 0.6667, 0.3333, 0.4289], ["C", 0.8333, 0.6667, 0.4289], ["C", 0.8333, 0.1667, 0.4289], ["Si", 1.0, 0.5, 0.3866], ["Si", 0.1667, 0.8333, 0.3866], ["Si", 0.0, 0.0, 0.3866], ["Si", 0.1667, 0.3333, 0.3866], ["Si", 0.3333, 0.6667, 0.3866], ["Si", 0.3333, 0.1667, 0.3866], ["Si", 0.5, 0.5, 0.3866], ["Si", 0.6667, 0.8333, 0.3866], ["Si", 0.5, 1.0, 0.3866], ["Si", 0.6667, 0.3333, 0.3866], ["Si", 0.8333, 0.6667, 0.3866], ["Si", 0.8333, 0.1667, 0.3866], ["C", 0.1667, 0.6667, 0.3726], ["C", 0.3333, 0.0, 0.3726], ["C", 0.1667, 0.1667, 0.3726], ["C", 0.3333, 0.5, 0.3726], ["C", 0.5, 0.8333, 0.3726], ["C", 0.5, 0.3333, 0.3726], ["C", 0.6667, 0.6667, 0.3726], ["C", 0.8333, 0.0, 0.3726], ["C", 0.6667, 0.1667, 0.3726], ["C", 0.8333, 0.5, 0.3726], ["C", 0.0, 0.8333, 0.3726], ["C", 0.0, 0.3333, 0.3726], ["H", 0.1667, 0.6667, 0.3487], ["H", 0.3333, 0.0, 0.3487], ["H", 0.1667, 0.1667, 0.3487], ["H", 0.3333, 0.5, 0.3487], ["H", 0.5, 0.8333, 0.3487], ["H", 0.5, 0.3333, 0.3487], ["H", 0.6667, 0.6667, 0.3487], ["H", 0.8333, 0.0, 0.3487], ["H", 0.6667, 0.1667, 0.3487], ["H", 0.8333, 0.5, 0.3487], ["H", 0.0, 0.8333, 0.3487], ["H", 0.0, 0.3333, 0.3487], ["Si", 0.9982, 0.4975, 0.9992], ["Si", 0.1677, 0.8322, 0.9994], ["Si", 0.9985, 0.9948, 0.0005], ["Si", 0.1619, 0.3315, 0.0001], ["Si", 0.3337, 0.6639, 0.0008], ["Si", 0.3347, 0.168, 0.0001], ["Si", 0.4982, 0.4991, 0.9996], ["Si", 0.6659, 0.8305, 0.0011], ["Si", 0.5007, 0.9975, 0.0002], ["Si", 0.6651, 0.3314, 0.9995], ["Si", 0.8327, 0.6647, 0.9991], ["Si", 0.8322, 0.1643, 1.0], ["C", 0.1654, 0.6643, 0.013], ["C", 0.3344, 0.9994, 0.0137], ["C", 0.1645, 0.1649, 0.0134], ["C", 0.3302, 0.4962, 0.0144], ["C", 0.5, 0.8316, 0.0145], ["C", 0.5008, 0.3332, 0.0137], ["C", 0.6673, 0.6652, 0.0139], ["C", 0.8334, 0.9983, 0.0137], ["C", 0.6661, 0.1654, 0.0137], ["C", 0.8324, 0.4988, 0.013], ["C", 0.9993, 0.8297, 0.014], ["C", 0.997, 0.3317, 0.0141], ["Si", 0.1661, 0.6661, 0.0557], ["Si", 0.3337, 0.9999, 0.0559], ["Si", 0.1661, 0.1664, 0.0559], ["Si", 0.3325, 0.499, 0.0561], ["Si", 0.5, 0.833, 0.0564], ["Si", 0.5002, 0.3332, 0.0559], ["Si", 0.667, 0.6662, 0.056], ["Si", 0.8336, 0.9998, 0.0561], ["Si", 0.6663, 0.1666, 0.056], ["Si", 0.8331, 0.5, 0.0557], ["Si", 0.9996, 0.8323, 0.056], ["Si", 0.9994, 0.3333, 0.0561], ["C", 0.1667, 0.5, 0.0701], ["C", 0.3333, 0.8333, 0.0701], ["C", 0.1667, 1.0, 0.0701], ["C", 0.3333, 0.3333, 0.0701], ["C", 0.5, 0.6667, 0.0701], ["C", 0.5, 0.1667, 0.0701], ["C", 0.6667, 0.5, 0.0701], ["C", 0.8333, 0.8333, 0.0701], ["C", 0.6667, 1.0, 0.0701], ["C", 0.8333, 0.3333, 0.0701], ["C", 0.0, 0.6667, 0.0701], ["C", 0.0, 0.1667, 0.0701], ["Si", 0.1667, 0.5, 0.1123], ["Si", 0.3333, 0.8333, 0.1123], ["Si", 0.1667, 1.0, 0.1123], ["Si", 0.3333, 0.3333, 0.1123], ["Si", 0.5, 0.6667, 0.1123], ["Si", 0.5, 0.1667, 0.1123], ["Si", 0.6667, 0.5, 0.1123], ["Si", 0.8333, 0.8333, 0.1123], ["Si", 0.6667, 1.0, 0.1123], ["Si", 0.8333, 0.3333, 0.1123], ["Si", 0.0, 0.6667, 0.1123], ["Si", 0.0, 0.1667, 0.1123], ["C", 0.1667, 0.6667, 0.1264], ["C", 0.3333, 0.0, 0.1264], ["C", 0.1667, 0.1667, 0.1264], ["C", 0.3333, 0.5, 0.1264], ["C", 0.5, 0.8333, 0.1264], ["C", 0.5, 0.3333, 0.1264], ["C", 0.6667, 0.6667, 0.1264], ["C", 0.8333, 0.0, 0.1264], ["C", 0.6667, 0.1667, 0.1264], ["C", 0.8333, 0.5, 0.1264], ["C", 0.0, 0.8333, 0.1264], ["C", 0.0, 0.3333, 0.1264], ["Si", 0.1667, 0.6667, 0.1685], ["Si", 0.3333, 0.0, 0.1685], ["Si", 0.1667, 0.1667, 0.1685], ["Si", 0.3333, 0.5, 0.1685], ["Si", 0.5, 0.8333, 0.1685], ["Si", 0.5, 0.3333, 0.1685], ["Si", 0.6667, 0.6667, 0.1685], ["Si", 0.8333, 0.0, 0.1685], ["Si", 0.6667, 0.1667, 0.1685], ["Si", 0.8333, 0.5, 0.1685], ["Si", 0.0, 0.8333, 0.1685], ["Si", 0.0, 0.3333, 0.1685], ["C", 1.0, 0.5, 0.1824], ["C", 0.1667, 0.8333, 0.1824], ["C", 0.0, 0.0, 0.1824], ["C", 0.1667, 0.3333, 0.1824], ["C", 0.3333, 0.6667, 0.1824], ["C", 0.3333, 0.1667, 0.1824], ["C", 0.5, 0.5, 0.1824], ["C", 0.6667, 0.8333, 0.1824], ["C", 0.5, 1.0, 0.1824], ["C", 0.6667, 0.3333, 0.1824], ["C", 0.8333, 0.6667, 0.1824], ["C", 0.8333, 0.1667, 0.1824], ["Si", 1.0, 0.5, 0.2246], ["Si", 0.1667, 0.8333, 0.2246], ["Si", 0.0, 0.0, 0.2246], ["Si", 0.1667, 0.3333, 0.2246], ["Si", 0.3333, 0.6667, 0.2246], ["Si", 0.3333, 0.1667, 0.2246], ["Si", 0.5, 0.5, 0.2246], ["Si", 0.6667, 0.8333, 0.2246], ["Si", 0.5, 1.0, 0.2246], ["Si", 0.6667, 0.3333, 0.2246], ["Si", 0.8333, 0.6667, 0.2246], ["Si", 0.8333, 0.1667, 0.2246], ["C", 0.1667, 0.6667, 0.2387], ["C", 0.3333, 0.0, 0.2387], ["C", 0.1667, 0.1667, 0.2387], ["C", 0.3333, 0.5, 0.2387], ["C", 0.5, 0.8333, 0.2387], ["C", 0.5, 0.3333, 0.2387], ["C", 0.6667, 0.6667, 0.2387], ["C", 0.8333, 0.0, 0.2387], ["C", 0.6667, 0.1667, 0.2387], ["C", 0.8333, 0.5, 0.2387], ["C", 0.0, 0.8333, 0.2387], ["C", 0.0, 0.3333, 0.2387], ["H", 0.1667, 0.6667, 0.2626], ["H", 0.3333, 0.0, 0.2626], ["H", 0.1667, 0.1667, 0.2626], ["H", 0.3333, 0.5, 0.2626], ["H", 0.5, 0.8333, 0.2626], ["H", 0.5, 0.3333, 0.2626], ["H", 0.6667, 0.6667, 0.2626], ["H", 0.8333, 0.0, 0.2626], ["H", 0.6667, 0.1667, 0.2626], ["H", 0.8333, 0.5, 0.2626], ["H", 0.0, 0.8333, 0.2626], ["H", 0.0, 0.3333, 0.2626], ["O", 0.4208, 0.1888, 0.8573], ["O", 0.9987, 0.4803, 0.6486], ["Ga", 0.1714, 0.6292, 0.8242], ["O", 0.7087, 0.8497, 0.7571], ["O", 0.9312, 0.3251, 0.6963], ["Ga", 0.9769, 0.6596, 0.8793], ["Ga", 0.2954, 0.9727, 0.7967], ["O", 0.9627, 0.2538, 0.8265], ["O", 0.8754, 0.1664, 0.765], ["O", 0.1554, 0.4991, 0.7938], ["Ga", 0.8309, 0.4762, 0.9386], ["O", 0.0176, 0.6525, 0.8366], ["O", 0.4754, 0.6606, 0.8076], ["O", 0.3672, 0.2256, 0.7332], ["Ga", 0.6304, 0.6598, 0.8286], ["Ga", 0.7192, 0.8948, 0.8885], ["Ga", 0.7548, 0.5047, 0.7939], ["Ga", 0.91, 0.0069, 0.7646], ["O", 0.8313, 0.165, 0.963], ["O", 0.1616, 0.3215, 0.6477], ["O", 0.3417, 0.661, 0.6472], ["O", 0.6685, 0.8306, 0.9638], ["O", 0.3022, 0.8049, 0.806], ["O", 0.3276, 0.1669, 0.9638], ["O", 0.7624, 0.4431, 0.697], ["O", 0.2608, 0.5579, 0.6999], ["Ga", 0.0812, 0.3272, 0.8632], ["O", 0.787, 0.3526, 0.8027], ["Ga", 0.6246, 0.5398, 0.8944], ["O", 0.1878, 0.0259, 0.6941], ["O", 0.5155, 0.8002, 0.6965], ["O", 0.7605, 0.6981, 0.7016], ["Ga", 0.1133, 0.4037, 0.6809], ["O", 0.6321, 0.0096, 0.8051], ["Ga", 0.3301, 0.007, 0.6683], ["O", 0.0087, 0.0069, 0.6495], ["Lu", 0.6403, 0.6334, 0.7414], ["O", 0.6726, 0.3278, 0.9623], ["O", 0.4949, 0.0021, 0.6477], ["Lu", 0.2825, 0.7565, 0.7182], ["O", 0.27, 0.9644, 0.7551], ["Ga", 0.7895, 0.0371, 0.8303], ["O", 0.4107, 0.9841, 0.7029], ["Ga", 0.458, 0.3213, 0.8291], ["Ga", 0.2764, 0.6867, 0.8866], ["Ga", 0.8157, 0.8192, 0.9414], ["O", 0.1998, 0.5341, 0.856], ["O", 0.7279, 0.0716, 0.8664], ["O", 0.4009, 0.665, 0.9107], ["O", 0.5652, 0.4527, 0.7993], ["Ga", 0.821, 0.3517, 0.6673], ["O", 0.9755, 0.8307, 0.8688], ["O", 0.7989, 0.1622, 0.6482], ["Ga", 0.4449, 0.1066, 0.735], ["Ga", 0.3247, 0.4771, 0.7924], ["O", 0.4464, 0.8384, 0.7539], ["O", 0.1083, 0.6589, 0.9029], ["O", 0.3471, 0.6665, 0.9645], ["Ga", 0.6117, 0.9027, 0.7308], ["O", 0.0906, 0.1528, 0.8576], ["O", 0.1206, 0.1461, 0.7712], ["O", 0.91, 0.9874, 0.8082], ["O", 0.4543, 0.3858, 0.9088], ["Ga", 0.6321, 0.1747, 0.7907], ["Ga", 0.9783, 0.8129, 0.8276], ["Ga", 0.404, 0.2024, 0.8969], ["Ga", 0.4971, 0.8104, 0.9422], ["O", 0.9752, 0.943, 0.7319], ["O", 0.4924, 0.5026, 0.9642], ["O", 0.0592, 0.702, 0.7121], ["O", 0.8953, 0.972, 0.9101], ["O", 0.3307, 0.1668, 0.6477], ["O", 0.6141, 0.9509, 0.9145], ["Lu", 0.9763, 0.825, 0.6858], ["Ga", 0.96, 0.3441, 0.7885], ["O", 0.8367, 0.6635, 0.6485], ["O", 0.5175, 0.9926, 0.9634], ["O", 0.1464, 0.9727, 0.8162], ["O", 0.7208, 0.0599, 0.7072], ["O", 0.211, 0.0604, 0.9086], ["Lu", 0.3307, 0.4636, 0.9335], ["Ga", 0.8262, 0.233, 0.7308], ["O", 0.5187, 0.523, 0.6482], ["O", 0.6645, 0.3425, 0.6467], ["O", 0.4982, 0.5091, 0.702], ["O", 0.9863, 0.4851, 0.962], ["Ga", 0.6747, 0.5376, 0.6749], ["O", 0.8042, 0.5481, 0.9016], ["Ga", 0.1795, 0.0035, 0.9479], ["O", 0.791, 0.5734, 0.7558], ["Ga", 0.0504, 0.0148, 0.8858], ["O", 0.1464, 0.3351, 0.9632], ["O", 0.8049, 0.6855, 0.8113], ["O", 0.286, 0.3258, 0.8179], ["Ga", 0.3364, 0.377, 0.7233], ["O", 0.1711, 0.8423, 0.963], ["O", 0.6795, 0.7191, 0.9101], ["Ga", 0.9851, 0.3157, 0.9382], ["Ga", 0.6441, 0.981, 0.669], ["O", 0.3932, 0.5029, 0.7547], ["O", 0.6299, 0.1785, 0.749], ["O", 0.382, 0.8579, 0.8665], ["Ga", 0.5403, 0.0144, 0.8807], ["O", 0.5252, 0.1352, 0.9087], ["O", 0.702, 0.8352, 0.8487], ["O", 0.1741, 0.8477, 0.6495], ["O", 0.4563, 0.1527, 0.8004], ["Ga", 0.4423, 0.6227, 0.6758], ["Ga", 0.8991, 0.5425, 0.7275], ["Ga", 0.113, 0.1386, 0.8138], ["O", 0.8257, 0.3111, 0.919], ["Ga", 0.1681, 0.1614, 0.6694], ["O", 0.9957, 0.9751, 0.9631], ["Ga", 0.4816, 0.8271, 0.794], ["Ga", 0.6615, 0.155, 0.939], ["O", 0.9349, 0.4186, 0.7502], ["Ga", 0.1708, 0.0618, 0.7385], ["O", 0.832, 0.6625, 0.9612], ["O", 0.1063, 0.3423, 0.9049], ["O", 0.5724, 0.5107, 0.8551], ["O", 0.6674, 0.8457, 0.6477], ["O", 0.167, 0.2718, 0.7021]]}, "definitions": "The barrier for holes is the channel's valence edge less the insulator's, and that for electrons is the insulator's conduction edge less the channel's. By our own rule, the glass's valence edge passes over one filled level for every 20 anions, which in oxides usually puts it 0.2 to 0.7 eV under the highest, and with nitrogen can put it further. Its conduction edge passes over up to as many empty levels that are spread over fewer than ten atoms.", "run_times": ["r²SCAN and HSE06 on the channel's crystal (8 atoms): 8 s on 16 vCPUs (Intel Xeon).", "melt, quench and vibrations of the glass with PET-MAD, 6 runs (120 atoms): 2,137 to 2,236 s each on 4 vCPUs (AMD EPYC).", "r²SCAN relaxation of the glass in the DFT code, 6 runs (120 atoms): 237 to 424 s each on 16 vCPUs (AMD EPYC, Intel Xeon).", "levels of the glass in the DFT code, once with HSE06 and twice with dielectric-dependent PBE0, 6 runs (120 atoms): 476 to 861 s each on 16 vCPUs (AMD EPYC, Intel Xeon).", "melt and quench of the insulator on the channel with PET-MAD, 10 runs (290 atoms): 1,416 to 2,298 s each on 16 vCPUs (AMD EPYC).", "r²SCAN relaxation of the stack in the DFT code, 10 runs (386 atoms): 205 to 427 s each on 16 vCPUs (Intel Xeon)."]}